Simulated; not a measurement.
{"formula": "V6NiAs", "space_group": "Pm-3", "property": "orbital make-up of the electronic states", "method": {"name": "r²SCAN, with Löwdin's projections of the states", "program": "our DFT code", "known_error": "In our tests on 61 crystals, our DFT code and VASP agreed within 0.05 eV on a centre and 1 point on a share nine times in ten, but another choice of orbitals often changes a share by 10 to 60% of itself, and typically moves a centre by 0.1 eV, or by 0.3 for an early metal's d and 0.7 for a metal's p."}, "notes": ["Our DFT code projects the states on free atoms' orbitals, made orthogonal by Löwdin's method, and our own script averages over energy, so counts and shares are approximate.", "A shell's centre is the mean energy of the middle 80% of its filled states, over all its element's atoms, and its marks are the means around their 10% and 90% points. Its count includes its share of the bonds, so a formally empty shell has one too.", "Energies are from the Fermi level, and states are counted down to −12 eV, or −17 for V 3d, As 4s and As 4p. A shell may have gaps between its marks, so its centre is a mean and needn't be a level. Weight in a distant band can pull a mark far out, and the centre too.", "Densities of states are of both spins, and are converged to about 5%, except beside narrow peaks and in dips. Those at the Fermi level are averaged over about 0.1 eV, so beside a steep edge they take in its tail.", "The rest of the states lies in shells that aren't named, such as most elements' outer s, or in no orbital, as between the atoms. Most metals' empty p shells aren't projected on, so their neighbours' counts and shares take in part of that weight."], "caution": "The crystal's structure or ground state is in some doubt; see the notes after the results.", "structure": {"cell": {"a": 4.686}, "sites": [["V", "6f", 0.2463, 0, 0.5], ["Ni", "1a", 0, 0, 0], ["As", "1b", 0.5, 0.5, 0.5]], "relaxed_in": "r²SCAN", "starting_structure": "a calculated one from the Open Quantum Materials Database"}, "values": {"filled_shells": {"V 3d": {"electrons_per_atom": 4.0, "centre_eV": -1.72, "lower_mark_eV": -4.0, "upper_mark_eV": -0.3}, "Ni 3d": {"electrons_per_atom": 8.7, "centre_eV": -2.66, "lower_mark_eV": -3.5, "upper_mark_eV": -1.2}, "As 4s": {"electrons_per_atom": 1.5, "centre_eV": -12.76, "lower_mark_eV": -13.0, "upper_mark_eV": -9.3}, "As 4p": {"electrons_per_atom": 3.8, "centre_eV": -5.08, "lower_mark_eV": -6.4, "upper_mark_eV": -2.4}}, "states_at_the_fermi_level_per_eV_per_atom": 0.83, "mean_states_per_eV_per_atom_in_ranges_from_the_fermi_level": {"−1.5 to 0 eV": 1.19, "−0.3 to 0 eV": 1.09, "0 to 0.3 eV": 0.9, "0 to 1.5 eV": 0.84}, "shares_at_the_fermi_level_percent": {"V 3d": 81, "Ni 3d": 6, "As 4p": 2, "the rest": 10}, "states_at_the_fermi_level_per_eV_per_atom_of_its_element": {"V 3d": 0.9, "Ni 3d": 0.42, "As 4s": 0.02, "As 4p": 0.13}}, "ground_state": {"method": "r²SCAN", "program": "our DFT code", "energy_above_hull_meV_per_atom": 50, "magnetic_order": "ferromagnetic"}, "notes_on_the_results": {"notes": ["Within 1.5 eV of the Fermi level the density of states, per eV and atom and averaged over about 0.1 eV, is highest (1.63) at −1.35 eV. It stays above half of that from −2.88 to +0.58 eV, which reaches beyond those 1.5 eV. Within 1.5 eV of the Fermi level it is lowest (0.63) at +0.80 eV.", "The remaining notes are on the crystal's structure and ground state.", "DFT often gives a metal weak moments that the real one lacks, so this one's may not be real."]}, "run_times": {"this_property": ["Our DFT code, r²SCAN single point with density of states (8 atoms, 8×8×8 k-mesh, 14×14×14 k-mesh for the density of states, spin-polarised): 24 s on 16 vCPUs (AMD EPYC)."]}}